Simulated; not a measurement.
{"formula": "CaSiN2", "space_group": "Pna2_1", "property": "refractive index and optical absorption", "method": {"name": "r²SCAN by independent particles, moved to HSE06's gap, without excitons, local fields, phonons or spin–orbit coupling", "program": "dft", "known_error": "In our tests on 54 crystals with direct gaps over 1.2 eV, it missed the refractive index measured below the gap by 3% on average, while Abbe numbers were about a quarter too high, and absorption near the edge was often only half the measured."}, "notes": ["Coordinates of k are in the reciprocal axes of the conventional cell.", "The remaining notes are on the crystal's structure and ground state.", "The gap in r²SCAN is typically 20 to 30% too narrow, by our tests."], "structure": {"cell": {"a": 5.264, "b": 7.29, "c": 5.165}, "sites": [["Ca", "4a", 0.0649, 0.1212, 0], ["Si", "4a", 0.0567, 0.6256, 0.028], ["N", "4a", 0.0138, 0.5728, 0.3553], ["N", "4a", 0.1233, 0.1776, 0.4657]], "relaxed_in": "r²SCAN", "starting_structure": "a guess, made by putting other elements into a known structure and scaling its cell"}, "values": {"refractive_index_at_long_wavelengths": 2.06, "electronic_permittivity": 4.23, "refractive_index_at_589_nm": 2.1, "refractive_index_at_589_nm_by_polarisation": {"along a": 2.11, "along b": 2.1, "along c": 2.09}, "birefringence_at_long_wavelengths": 0.02, "birefringence_at_589_nm": 0.023, "abbe_number": 33, "onset_of_direct_absorption_at_1_per_μm_eV": 5.11, "onset_above_band_gap_eV": 0.3, "onset_of_direct_absorption_at_10_per_μm_eV": 5.41, "direct_absorption_at_589_nm_per_μm": 0, "efficiency_of_an_ideal_solar_cell_0.5_μm_thick_by_direct_absorption_percent": 0.0}, "ground_state": {"method": "r²SCAN", "program": "dft", "energy_above_hull_meV_per_atom": 21, "magnetic_order": "none"}, "notes_on_the_results": {"notes": ["Every transition is moved up by 0.92 eV, which makes the least direct gap 4.89 eV, as in HSE06. The band gap in HSE06 is 4.81 eV, and without phonons nothing is absorbed between the two.", "The transition across r²SCAN's least direct gap, at a point near k = (0.07, 0, 0), is weak: its Kane energy 2|p|²/m is 0.05 eV, as a mean over polarisations (0.15 along a, 0.00 along b and 0.00 along c). The first transition at that point whose mean Kane energy is 1 eV or more lies 1.25 eV higher.", "The polarisations' onsets lie close together: their spread, from where one reaches 1 per μm to where all do, is 0.05 eV.", "Up to 12 eV, the mean ε₂, smoothed by 0.1 eV, has peaks of 5.8 at 7.3 eV, 6.0 at 8.7 eV and 5.1 at 9.8 eV.", "The onsets share the error of HSE06's gap. In our tests on crystals other than halides to which it gave 4 to 6 eV, HSE06 missed 14 measured band gaps by 0.4 eV on average, nearly always too narrow, and 28 edges of absorption by as much, either way.", "The remaining notes are on the crystal's structure and ground state.", "The crystal lies 21 meV per atom above another structure of this formula, one from our own calculations in space group P2_12_12_1.", "Another structure of this formula, a measured one (COD 4311197) in space group Pbca, lies 6 meV per atom below the crystal."]}, "run_times": {"this_property": ["HSE06 single point with band energies (16 atoms, 36 k-points, bands at 6 k-points): 18 s on 16 vCPUs (AMD EPYC).", "r²SCAN single point with independent-particle optics (16 atoms, 96 k-points, 48-point k-mesh for the optics, 113 bands, k·p interpolation between the k-points): 65 s on 4 vCPUs (AMD EPYC).", "r²SCAN single point with independent-particle optics (16 atoms, 96 k-points, 1 k-point for the optics, 47 empty bands): 25 s on 4 vCPUs (AMD EPYC).", "Together these used 11 vCPU-minutes."]}}